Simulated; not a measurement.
{"formula": "AgIrF7", "space_group": "Pnma", "property": "lattice thermal conductivity", "of": {"temperature_K": 600}, "method": {"name": "the phonons' Boltzmann equation by relaxation times, with three-phonon and isotope scattering but none by spins, and wave-like tunnelling between branches, on forces from r²SCAN", "program": "The DFT code and phono3py 4.13, with our own scripts for the force constants", "known_error": "In our tests near 300 K, some in PBEsol, crystals that were too anharmonic for this method or had imaginary modes came out at 0.3 to 4 times the measured value."}, "notes": ["The forces are those of the antiferromagnetic state that was calculated, at 0 K. Heat that the spins carry is left out, and so is their scattering of phonons. That scattering would lower the lattice's part, above all where the spins are disordered. In our test at 300 K, MnF₂, MnO and MnTe, and NiO and Fe₂O₃ with a U, came out at 0.7 to 1.4 times their measured conductivities, but Cr₂O₃ at 3.4 times.", "An element's sites are numbered in the order in which the structure lists them.", "Wavevectors q are in the reciprocal axes of the conventional cell.", "The values leave out spin–orbit coupling.", "The remaining notes are on the crystal's structure and ground state.", "The magnetic orders were compared without spin–orbit coupling, which is strong on Ir, and can change which is lowest.", "r²SCAN can choose the wrong magnetic order, or give one to a crystal that really has none."], "caution": "Some of these results are doubtful; see the notes after them.", "structure": {"cell": {"a": 7.891, "b": 7.078, "c": 10.386}, "sites": [["Ag", "4c", 0.1495, 0.25, 0.245], ["Ir", "4c", 0.3057, 0.25, 0.5587], ["F", "4c", 0.0208, 0.25, 0.0154], ["F", "4c", 0.0946, 0.25, 0.6318], ["F", "4c", 0.401, 0.25, 0.2039], ["F", "8d", 0.1189, 0.5657, 0.1793], ["F", "8d", 0.2352, 0.0674, 0.4365]], "relaxed_in": "r²SCAN", "starting_structure": "a measured one from the Crystallography Open Database"}, "values": {"conductivity_W_per_m_K": null}, "ground_state": {"method": "r²SCAN", "program": "dft", "energy_above_hull_meV_per_atom": 7, "magnetic_order": "antiferromagnetic"}, "notes_on_the_results": {"notes": ["The conductivity isn't settled, since the fitted force constants give imaginary phonons, among them one of 9i cm⁻¹ at q = (0, 0, 1/3) (in the Brillouin zone of Pnma), with 73% of its kinetic energy on F (21% on F2 and 19% on F4) and 21% on Ir, which may be the fit's error or a real instability.", "With the imaginary modes simply left out, phono3py gives 0.53 W/(m K) at 600 K, as a mean over directions, with principal values from 0.37 to 0.85. That is by relaxation times and tunnelling, and without four-phonon scattering. It may be far off, and counts as no value. In our test in DFT, five real crystals with modes of up to 110i cm⁻¹ came out at 0.3 to 1.9 times their measured conductivities.", "Its harmonic spectrum, by frozen waves, leaves it unsettled whether any mode is imaginary. The lowest came out at 15i cm⁻¹ at Γ.", "The remaining notes are on the crystal's structure and ground state.", "The ground state's band edges weren't searched for again with spin–orbit coupling, so its gap with that may be too wide.", "Without a U, the gap in r²SCAN of a compound with moments on an open d shell can be several times too narrow."]}, "run_times": {"this_property": ["Drawing of randomly displaced supercells: 3 s on 4 vCPUs (AMD EPYC).", "r²SCAN single point, 44 runs (spin-polarised): from 2.1 min (108 atoms, 12 k-points) to 15 min (180 atoms, 16 k-points) on 16 vCPUs (AMD EPYC), summing to 5.2 h.", "phono3py, harmonic phonons, after a fit of force constants to given forces (36 atoms, 125 q-points): 2.3 min on 16 vCPUs (AMD EPYC).", "phono3py, phonon Boltzmann transport by relaxation times with three-phonon scattering, after a fit of force constants to given forces (36 atoms, 125 q-points): 5.1 min on 16 vCPUs (AMD EPYC).", "Together these used 85 vCPU-hours."]}}